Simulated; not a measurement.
{"formula": "Zr3NiAl3Ge2", "space_group": "P-62m", "property": "plasma frequency and Fermi velocity", "method": {"name": "r²SCAN", "program": "The DFT code and BoltzTraP2 26.3.1", "known_error": "In our tests on 28 metals, its plasma frequencies missed the measured ones by 13% in the median and were mostly too high, most of all in the magnets Fe and FeSn, at 1.7 and 2.6 times the measured."}, "notes": ["BoltzTraP2 interpolated the bands from 126 irreducible k-points. The sums over the Fermi surface are at 300 K, without spin–orbit coupling. The plasma frequency is Drude's, unscreened. All electrons are taken to have one mean free path λ, which isn't calculated. Correlations that make electrons heavier are left out."], "structure": {"cell": {"a": 6.755, "c": 3.843}, "sites": [["Zr", "3f", 0.392, 0, 0], ["Ni", "1a", 0, 0, 0], ["Al", "3g", 0.7656, 0, 0.5], ["Ge", "2d", "1/3", "2/3", 0.5]], "relaxed_in": "r²SCAN", "starting_structure": "a calculated one from the Alexandria database"}, "values": {"plasma_frequency_eV": 2.65, "rms_fermi_velocity_1e5_m_per_s": 3.14, "resistivity_times_mean_free_path_1e-16_ohm_m2": 24.2, "lowest_plasma_frequency_eV": 1.7, "highest_plasma_frequency_eV": 3.02, "resistivity_times_mean_free_path_along_best_axis_1e-16_ohm_m2": 19.0, "resistivity_times_mean_free_path_along_worst_axis_1e-16_ohm_m2": 53.3}, "ground_state": {"method": "r²SCAN", "program": "dft", "energy_above_hull_meV_per_atom": 29, "magnetic_order": "none"}, "notes_on_the_results": {"notes": ["The plasma frequency is 3.02 eV in the ab plane and 1.70 along c, with a root mean square of 2.65. On their own k-mesh, these sums have 0.46 states per eV and atom at the Fermi level.", "The resistivity times λ is 19.0 × 10⁻¹⁶ Ω m² in the ab plane and 53.3 along c, with a harmonic mean of 24.2."]}, "run_times": {"this_property": ["r²SCAN single point with band energies, 2 runs (9 atoms, 360 k-points): 18 s (bands at 56 k-points) and 23 s (bands at 126 k-points) on 4 vCPUs (AMD EPYC).", "r²SCAN single point with band energies (9 atoms, 360 k-points, bands at 320 k-points): 18 s on 16 vCPUs (AMD EPYC).", "BoltzTraP2, band interpolation and Boltzmann transport, 2 runs (9 atoms, 4 bands): 5 s (56 irreducible k-points) and 5 s (126 irreducible k-points) on 4 vCPUs (AMD EPYC).", "Together these used 8.2 vCPU-minutes."]}}